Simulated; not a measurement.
{"formula": "Rb7BiO2", "space_group": "Cmmm", "property": "band gap", "method": {"name": "HSE06, without phonons or spin–orbit coupling, but for the values that name the coupling", "program": "dft", "known_error": "In our tests on 27 semiconductors to which it gave under 1 eV, HSE06 missed the measured gap by 0.2 eV on average."}, "notes": ["The change that spin–orbit coupling makes to the gap is from HSE06 made self-consistent with it.", "In our tests on 16 gaps under 4 eV, HSE06 with the coupling was 0.2 eV narrower than measured on average, and it can be 1 eV narrower in an ionic crystal.", "Coordinates of k are in the reciprocal axes of the conventional cell."], "caution": "Some of these results are doubtful; see the notes after them.", "values": {"band_gap_eV": 0.17, "gap_type": "indirect", "valence_top_at": "zone-boundary point k = (0, 1, 0)", "conduction_bottom_at": "Γ", "least_direct_gap_eV": 0.2, "least_direct_gap_at": "Γ", "band_gap_with_spin_orbit_eV": 0.0}, "structure": {"cell": {"a": 8.793, "b": 14.269, "c": 5.689}, "sites": [["Rb", "2a", 0, 0, 0], ["Rb", "4j", 0, 0.2076, 0.5], ["Rb", "8p", 0.1856, 0.3577, 0], ["Bi", "2c", 0.5, 0, 0.5], ["O", "4i", 0, 0.1948, 0]], "relaxed_in": "r²SCAN+rVV10", "starting_structure": "a calculated one from the Alexandria database"}, "ground_state": {"method": "r²SCAN+rVV10", "program": "dft", "energy_above_hull_meV_per_atom": 54, "band_gap_eV": 0.0, "band_gap_with_spin_orbit_eV": 0.0, "magnetic_order": "none"}, "notes_on_the_results": {"notes": ["With the coupling, any gap is under 0.05 eV.", "The remaining notes are on the crystal's structure and ground state.", "The ground state's bands, in r²SCAN+rVV10, touch or overlap only slightly, and that functional can close a real gap.", "Spin–orbit coupling takes the ground state's density of states at the Fermi level from 0.03 to 0.00 per eV per atom."]}, "run_times": {"this_property": ["HSE06 single point with band energies, 8 runs (10 atoms): from 6 s (12 k-points, bands at 6 k-points) to 21 s (12 k-points, bands at 5 k-points) on 16 vCPUs, summing to 1.9 min.", "HSE06+SOC single point with band energies (10 atoms, 3×3×3 k-mesh, bands at 1 k-point): 44 s on 16 vCPUs (AMD EPYC).", "Together these used 42 vCPU-minutes."]}}